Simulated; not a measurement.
{"formula": "La8Co2C", "space_group": "C2/m", "property": "magnetic ground state among collinear orders", "method": {"name": "r²SCAN", "program": "dft", "known_error": "On metals with no moment on V to Ni or in an f shell in our tests, it told rightly whether a magnet has a net moment or is an antiferromagnet in 4 of 7, gave moments to 7 of 18 that have no magnetic order, and made weak magnets' moments several times too large. Its competing phases and elements may have used any of our builds. Put on one zero, their energies agreed within 0.13 meV per atom in nine of ten, but about one magnetic run in fifty ended in another state."}, "notes": ["The moments are spins alone, and a site's is that within a sphere whose radius is about 0.4 of its atom's shortest bond.", "A label such as La2 counts that element's sites, in the structure's order.", "The polarisation is averaged over about 0.1 eV.", "r²SCAN puts the magnetic metals Cr, Fe and Co too low in energy beside many of their compounds, so one that has been made can seem unstable, most of all where that element is among its competing phases."], "caution": "Some of these results are doubtful; see the notes after them.", "structure": {"cell": {"a": 19.688, "b": 3.765, "c": 8.937, "beta": 91.37}, "sites": [["La", "4i", 0.1041, 0, 0.5414], ["La", "4i", 0.1333, 0, 0.9528], ["La", "4i", 0.2698, 0, 0.6744], ["La", "4i", 0.4834, 0, 0.8021], ["Co", "4i", 0.3435, 0, 0.2932], ["C", "2a", 0, 0, 0]], "relaxed_in": "r²SCAN", "starting_structure": "a calculated one from the Alexandria database"}, "values": {"magnetic_order": "ferrimagnetic", "kind_of_order_is_decided_in_this_method": false, "net_moment_μB_per_formula_unit": 0.65, "magnetisation_T": 0.023, "site_moments_μB": {"La2": 0.08, "La3": -0.09, "La4": 0.08, "Co": -0.06, "C": -0.04}, "spin_polarisation_at_fermi_level_percent": 18, "list_of_orders": [{"order": "weak moments", "energy_meV_per_magnetic_atom": 0}, {"order": "no moments", "energy_meV_per_magnetic_atom": 5.5}]}, "ground_state": {"method": "r²SCAN", "program": "dft", "energy_above_hull_meV_per_atom": 77}, "notes_on_the_results": {"notes": ["By their coarse meshes of k-points, the list's energies can be several meV off.", "The magnetic order is undecided, since a rougher run with opposed spins, which are slight within the atomic spheres, ended near or below parallel spins and wasn't followed up. The values are for the lowest of the other states. Spins are opposed in all of the Co–La2 pairs at 2.94 Å and in none of the Co–La3 pairs at 2.94 Å. DFT often gives a metal weak moments that the real one lacks, so this one's may not be real.", "No state is clearly lower than this one, of those found from seven collinear starts. The list's distances and energies, per magnetic atom, are from rougher runs with fewer k-points, on the structure relaxed from parallel spins. With the two compared states relaxed and with the full k-points, the best other state whose large spins aren't parallel, which has no moments, lies 4.1 meV per magnetic atom higher. One rougher run, whose opposed spins are slight within the atomic spheres, ended 3.9 meV per magnetic atom above parallel spins, and isn't counted among the other states. So parallel spins may lead by less or not at all. The atoms that count as magnetic here are 3/4 of the La and all of the Co."]}}